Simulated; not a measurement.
{"formula": "SrSn(PO4)2", "space_group": "C2/c", "property": "band gap", "method": {"name": "HSE06, without phonons or spin–orbit coupling, but for the values that name the coupling", "program": "dft"}, "notes": ["The change that spin–orbit coupling makes to the gap is from HSE06 made self-consistent with it.", "Coordinates of k are in the reciprocal axes of the conventional cell."], "structure": {"cell": {"a": 16.746, "b": 5.239, "c": 8.133, "beta": 115.98}, "sites": [["Sr", "4e", 0, 0.6795, 0.25], ["Sn", "4c", 0.25, 0.25, 0], ["P", "8f", 0.1415, 0.2383, 0.258], ["O", "8f", 0.0513, 0.2801, 0.1013], ["O", "8f", 0.1416, 0.0198, 0.8544], ["O", "8f", 0.1584, 0.459, 0.3983], ["O", "8f", 0.2209, 0.2296, 0.2127]], "relaxed_in": "r²SCAN", "starting_structure": "a measured one from the Crystallography Open Database"}, "values": {"band_gap_eV": 5.83, "gap_type": "indirect", "valence_top_at": "zone-boundary point k = (1, 0, 0)", "conduction_bottom_at": "Γ", "least_direct_gap_eV": 6.04, "least_direct_gap_at": "Γ", "band_gap_with_spin_orbit_eV": 5.83, "least_direct_gap_with_spin_orbit_eV": 6.04}, "measured": ["Measured on SrSn(PO4)2 (phase not stated): optical gap 3.76 eV (UV absorption edge, UV-Vis absorption)."], "ground_state": {"method": "r²SCAN", "program": "dft", "energy_above_hull_meV_per_atom": 0, "band_gap_eV": 4.68, "band_gap_with_spin_orbit_eV": 4.68, "magnetic_order": "none"}, "notes_on_the_results": {"on_the_method": {"known_error": "In our tests on crystals other than halides to which it gave 4 to 6 eV, HSE06 missed 14 measured band gaps by 0.4 eV on average, nearly always too narrow, and 28 edges of absorption by as much, either way."}}, "run_times": {"this_property": ["HSE06 single point (24 atoms, 16 k-points): 34 s on 16 vCPUs (AMD EPYC).", "HSE06+SOC single point (24 atoms, 16 k-points): 5.7 min on 16 vCPUs (AMD EPYC).", "Together these used 1.7 vCPU-hours."]}}